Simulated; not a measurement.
{"formula": "Na14Cd2O9", "space_group": "P-3", "property": "point defect", "of": {"defect": "Mg on Na's site", "site": ["Na", "6g", 0.0411, 0.3583, 0.0922]}, "method": {"name": "HSE06 supercell at one k-point, with the atoms held where r²SCAN left them after a search in PBEsol, and corrected for its size", "program": "VASP 6.6.1, with our DFT code for the band gap and the permittivities, and pydefect 0.10.1 for the correction"}, "notes": ["Charges from +1 to −1 were calculated, in a supercell of 75 atoms whose images lie 11.5 Å apart. There, at one mean-value k-point, away from Γ, VASP relaxed twelve defect structures with PBEsol, and then, with r²SCAN, the best at each charge that the defect held. A relaxation stops, often at its first step in the second functional, once it is predicted to gain under 4 meV more in the first or 8 meV in the second, and that gain is counted. One that runs out of steps may have up to 50 meV left. The size correction (after Kumagai and Oba) uses a static permittivity of 6.6 to 7.7 by axis. Of three sites it is on the one that is lowest at a charge of +1, by 0.00 and 0.09 eV in PBEsol. Its other charges were started only there, and on another site its levels may differ.", "Only the nearest neighbours are listed, so longer bonds may be left out.", "The remaining notes are on the crystal's structure and ground state.", "The gap of an oxide of Zn, Cd, In or tetravalent Sn in r²SCAN is often half the real one."], "caution": "Some of these results are doubtful; see the notes after them.", "structure": {"cell": {"a": 6.728, "c": 9.374}, "sites": [["Na", "2c", 0, 0, 0.2539], ["Na", "6g", 0.0411, 0.3583, 0.0922], ["Na", "6g", 0.0609, 0.6867, 0.4094], ["Cd", "2d", "1/3", "2/3", 0.7403], ["O", "1a", 0, 0, 0], ["O", "2d", "1/3", "2/3", 0.9753], ["O", "6g", 0.0388, 0.6947, 0.6598]], "relaxed_in": "r²SCAN", "starting_structure": "a calculated one from the Materials Project"}, "values": {"host_band_gap_eV": 2.89, "stable_charges": [1, 0], "transition_levels": [{"charges": "+1/0", "above_valence_band_eV": 2.79, "below_conduction_band_eV": 0.09, "kind": "shallow donor"}]}, "ground_state": {"method": "r²SCAN", "program": "our DFT code", "energy_above_hull_meV_per_atom": 2, "magnetic_order": "none"}, "notes_on_the_results": {"notes": ["VASP then ran HSE06 on two of the defect's structures and on the perfect cell, with the atoms held. Those are the states that were stable in r²SCAN or might become so, and the hybrid hasn't tested any other charge. The valence-band top is the perfect cell's highest level, moved by r²SCAN's step from its k-point to the true top, and the gap of 2.9 eV is HSE06's by our DFT code.", "As the Fermi level rises through the gap, the defect's charge goes from +1 to 0. (+1/0) is shallow: no deeper state of its electron was found, and a hydrogen-like model with a calculated band mass of 0.36 free-electron masses binds it by roughly 0.091 eV. No negative state was found to be stable in the gap.", "Counting from the valence-band top, the study from r²SCAN's energies, in the same gap, has (+1/0) shallow, about 0.091 eV from the conduction-band bottom by a hydrogen-like model.", "At a charge of +1, it has 4 O at 2.02 to 2.10 Å and 1 Na at 2.82 Å, where Na had 4 O at 2.30 to 2.52 Å and 1 Na at 2.74 Å.", "In HSE06 some of the charge is in a band at a charge of 0, so that state is left out.", "At a charge of −1 the extra electrons spread widely from each of the search's usual starting structures that settled in PBEsol, whose conduction band lies too low. So four distorted starting structures were relaxed again at a k-point where that band lies 0.67 eV higher. None gave a settled structure with those electrons localised in the gap. A DX centre isn't ruled out.", "These further numbers aren't settled. A state at a charge of 0 isn't counted, since some of the charge is in a band. If it is counted, then by HSE06's own states, at +1 and 0, (+1/0) lies 0.18 eV inside the conduction band. The energy of so spread an electron depends on the cell. At its one k-point, the perfect crystal's lowest empty level lies 0.61 eV above the conduction-band bottom, and the electron gains up to 0.12 eV by exchange with itself.", "A shallow level's depth isn't the hybrid's own, since the model takes its mass and permittivity from the study in r²SCAN. HSE06 often makes so wide a gap too narrow, by a few tenths of an eV or, in the widest, by over 2 eV, so levels may lie further from one edge or both than is given, and one just inside the true gap may be missed."], "on_the_method": {"known_error": "Twenty donors' levels were 0.13 eV from measured ones on average, but the eight deeper than 0.1 eV were 0.3 off and the worst 1.2."}}, "run_times": {"this_property": ["Our DFT code, r²SCAN single point (25 atoms, 24 k-points): 13 s on 4 vCPUs (AMD EPYC).", "Our DFT code, HSE06 single point (25 atoms, 24 k-points): 55 s on 16 vCPUs (AMD EPYC).", "Our DFT code, r²SCAN single point with band energies (25 atoms, 48 k-points, bands at 4 k-points): 16 s on 4 vCPUs (AMD EPYC).", "Our DFT code, r²SCAN DFPT Γ-point phonons, permittivity and Born charges with their ground state (25 atoms, 48 k-points, further k-points of its own for the field's response): 73 s on 16 vCPUs (AMD EPYC).", "pydefect, finite-size charge corrections, 12 runs: 2 to 4 s each on 4 vCPUs, summing to 35 s.", "Its runs, timed or not, include those on the perfect crystal, and the semilocal search for the defect's structures."]}}